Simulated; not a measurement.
{"formula": "Bi7Nb3O18", "space_group": "P1", "property": "point defect", "of": {"defect": "O vacancy", "site": ["O", "1a", 0.3125, 0.4678, 0.9316]}, "method": {"name": "r²SCAN supercell at one k-point, searched from several starting structures in PBEsol, corrected for its size, and set against HSE06's band edges", "program": "VASP 6.6.1, with our DFT code for the band edges and the permittivity, and pydefect 0.10.1 for the correction", "known_error": "Seven anion vacancies' levels were 0.6 eV from measured ones on average; formation energies were 0.5 eV off for Schottky and Frenkel pairs, nearly all in halides, and a like calculation of neutral oxygen vacancies was 0.8 eV off."}, "notes": ["In such a compound of Bi and Nb, HSE06's gap may be too wide as well as too narrow, and the levels' depths err with it. The edges' error also passes into the formation energies of charged states, and of those with a shallow or localised carrier."], "caution": "Some of these results are doubtful; see the notes after them.", "values": {"host_band_gap_eV": 3.25, "stable_charges": [2, 0], "further_charges_may_be_stable": true, "transition_levels": [{"charges": "+2/0", "above_valence_band_eV": 2.55, "below_conduction_band_eV": 0.7}], "formation_energy_with_fermi_level_at_valence_band_top_eV": {"+2": -3.52, "+1": -0.94, "0": 1.58}, "formation_energy_with_fermi_level_in_mid_gap_eV": -0.27, "growth_for_these_energies": {"favours_the_defect": "most", "chemical_potentials_from_elements_at_0_K_eV": {"O": -2.15}, "in_equilibrium_with": ["elemental Bi", "solid Bi₄Nb₂O₁₁ (structure by analogy)"]}, "opposite_growth": {"chemical_potentials_from_elements_at_0_K_eV": {"O": -1.1}, "in_equilibrium_with": ["O₂ gas at 1000 K and 1 bar"], "adds_to_formation_energy_eV": 1.05}, "capture_of_a_carrier": {"charge_before": 0, "captures": "hole", "zero_phonon_line_eV": 2.53, "relaxation_energy_eV": 0.69, "mean_phonon_energy_meV": 44, "huang_rhys_factor": 15.5, "classical_barrier_to_nonradiative_capture_eV": 1.23, "emission_peak_if_radiative_eV": 1.84, "emission_width_at_300_K_eV": 0.49}}, "structure": {"cell": {"a": 6.668, "b": 7.623, "c": 16.656, "alpha": 103.24, "beta": 94.14, "gamma": 89.88}, "sites": [["Bi", "1a", 0, 0, 0], ["Bi", "1a", 0.0015, 0.4763, 0.9748], ["Bi", "1a", 0.1232, 0.5371, 0.6171], ["Bi", "1a", 0.1406, 0.034, 0.585], ["Bi", "1a", 0.2925, 0.9032, 0.7952], ["Bi", "1a", 0.3558, 0.3866, 0.7932], ["Bi", "1a", 0.4653, 0.7543, 0.0148], ["Bi", "1a", 0.4717, 0.2506, 0.0156], ["Bi", "1a", 0.6207, 0.8027, 0.6151], ["Bi", "1a", 0.6341, 0.2884, 0.5858], ["Bi", "1a", 0.6558, 0.0942, 0.1995], ["Bi", "1a", 0.7116, 0.5876, 0.1878], ["Bi", "1a", 0.9094, 0.7052, 0.4107], ["Bi", "1a", 0.9807, 0.2176, 0.4032], ["Nb", "1a", 0.1827, 0.8373, 0.1869], ["Nb", "1a", 0.1871, 0.3336, 0.1899], ["Nb", "1a", 0.4289, 0.4612, 0.4153], ["Nb", "1a", 0.4283, 0.9552, 0.409], ["Nb", "1a", 0.828, 0.6408, 0.7931], ["Nb", "1a", 0.832, 0.1337, 0.7889], ["O", "1a", 0.1171, 0.5028, 0.4337], ["O", "1a", 0.1224, 0.9274, 0.4429], ["O", "1a", 0.1278, 0.5774, 0.7581], ["O", "1a", 0.1327, 0.1736, 0.7752], ["O", "1a", 0.1322, 0.5953, 0.1989], ["O", "1a", 0.1592, 0.312, 0.0578], ["O", "1a", 0.1628, 0.7367, 0.0595], ["O", "1a", 0.2405, 0.0745, 0.1568], ["O", "1a", 0.2865, 0.8257, 0.6622], ["O", "1a", 0.3016, 0.9282, 0.2965], ["O", "1a", 0.3054, 0.9779, 0.9635], ["O", "1a", 0.3088, 0.3613, 0.2959], ["O", "1a", 0.3125, 0.4678, 0.9316], ["O", "1a", 0.3326, 0.3179, 0.644], ["O", "1a", 0.3511, 0.217, 0.4355], ["O", "1a", 0.4593, 0.9723, 0.5348], ["O", "1a", 0.4656, 0.6941, 0.39], ["O", "1a", 0.4696, 0.562, 0.5333], ["O", "1a", 0.4891, 0.3628, 0.1545], ["O", "1a", 0.4911, 0.7858, 0.1557], ["O", "1a", 0.5519, 0.0939, 0.8005], ["O", "1a", 0.5569, 0.6995, 0.7945], ["O", "1a", 0.6403, 0.0342, 0.0708], ["O", "1a", 0.6926, 1.0045, 0.3986], ["O", "1a", 0.6964, 0.3936, 0.3994], ["O", "1a", 0.7347, 0.5231, 0.0625], ["O", "1a", 0.7759, 0.1363, 0.6702], ["O", "1a", 0.7879, 0.5348, 0.6638], ["O", "1a", 0.8018, 0.4079, 0.8187], ["O", "1a", 0.8816, 0.7772, 0.5374], ["O", "1a", 0.8963, 0.8797, 0.7609], ["O", "1a", 0.9068, 0.1592, 0.9102], ["O", "1a", 0.9094, 0.8968, 0.1963], ["O", "1a", 0.9101, 0.2941, 0.2004], ["O", "1a", 0.9254, 0.7499, 0.9043], ["O", "1a", 0.9693, 0.2602, 0.5312]], "relaxed_in": "r²SCAN", "starting_structure": "a guess, made by putting other elements into another crystal's structure, and relaxing or resizing it with learned potentials"}, "ground_state": {"method": "r²SCAN", "program": "our DFT code", "energy_above_hull_meV_per_atom": 1, "magnetic_order": "none"}, "notes_on_the_results": {"notes": ["Charges from +2 to 0 were calculated, in a supercell of 112 atoms whose images lie 10.1 Å apart. There, at one mean-value k-point, away from Γ, VASP relaxed nine defect structures with PBEsol, and then, with r²SCAN, the best at each charge that the defect held. A relaxation stops, often at its first step in the second functional, once it is predicted to gain under 4 meV more in the first or 8 meV in the second, and that gain is counted. One that runs out of steps may have up to 50 meV left. The size correction (after Kumagai and Oba) uses a static permittivity of 44 to 188 by axis. Of three sites it is on the one that is lowest at a charge of +2, by 0.25 and 1.40 eV in PBEsol. Its other charges were started only there, and on another site its levels may differ. Of the 36 sites that O has, only three were calculated.", "Aligned by the mean electrostatic potential, HSE06's valence-band top lies 0.46 eV below r²SCAN's, and its conduction-band bottom 0.32 eV above r²SCAN's, whose gap is 2.47 eV with the supercell's settings. These values leave out spin–orbit coupling, which hardly changes the ground state's gap. Unless it is said below, a deep level stays put while those edges move, so its depth changes by that edge's shift.", "The level (+2/0) takes more than one electron at once, but there the charge +1 lies 0.03 eV higher, so near that a negative U isn't shown.", "At a charge of +2, its 4 nearest Bi (at first 2.24 to 2.58 Å away) move about 0.05 Å outwards. At a charge of 0, its 4 nearest Bi (at first 2.24 to 2.58 Å away) move by up to 0.2 Å inwards.", "At a charge of 0 the defect can capture a hole from the valence-band top, which frees 2.53 eV. The atoms then move, by 4.1 amu^½ Å in mass-weighted distance, and give 0.69 eV to phonons, so the emission peaks at 1.84 eV. Of that relaxation, 0.21 eV is the correction for the cell's size, mostly for the ions' polarisation beyond it. The motion and its forces are only those within the cell. By the forces that set off that motion, the phonons' mean energy is 44 meV, and so the Huang–Rhys factor is 16. That makes the band 0.41 eV wide at half its height in the cold, and 0.49 eV at 300 K. The two states' parabolas cross 1.2 eV up, which is the classical barrier to capture without light. Any error in HSE06's gap passes into these energies. This capture is at the level (+1/0), 2.53 eV above the valence-band top and 0.73 eV below the conduction-band bottom. That isn't among the levels above, since the state at a charge of +1 misses being stable by 0.03 eV where it comes nearest. In that state, with one unpaired electron and 35% of the atoms' spin on two Bi, its 4 nearest Bi (at first 2.24 to 2.58 Å away) move by under 0.05 Å on average. Stiff modes rule the phonons' mean energy, so the Huang–Rhys factor is a lower bound. The hole is taken from its band's edge, though by this method it first traps itself in this crystal, by 0.53 eV, which would lower the zero-phonon line by as much. In our tests in GaN, this method's emission peaks were 0.15 to 0.9 eV too low.", "No run was made at a negative charge, since the search stops where PBEsol shows no level of the defect's own for more electrons, so such a state isn't ruled out.", "O₂ is taken as no richer than at 1000 K and 1 bar, and all else is at 0 K. With the Fermi level less than 1.76 eV above the valence-band top its energy is below zero, so it would form until it had pushed the Fermi level back.", "The remaining notes are on the crystal's structure and ground state.", "Without spin–orbit coupling, a wide gap in r²SCAN of an oxide of Bi is typically within about 10% of the measured edge of absorption."]}, "run_times": {"this_property": ["Our DFT code, r²SCAN single point (56 atoms, 12 k-points): 19 s on 16 vCPUs (AMD EPYC).", "Our DFT code, HSE06 single point with band energies (56 atoms, 12 k-points, bands at 2 k-points): 11 min on 32 vCPUs (AMD EPYC).", "Our DFT code, r²SCAN single point with band energies (56 atoms, 32 k-points, bands at 4 k-points): 67 s on 16 vCPUs (Intel Xeon).", "Our DFT code, r²SCAN DFPT Γ-point phonons, permittivity and Born charges with their ground state (56 atoms, 24 k-points, further k-points of its own for the field's response): 92 min on 16 vCPUs (AMD EPYC).", "pydefect, finite-size charge corrections, 14 runs: 2 to 18 s each on 4 vCPUs, summing to 71 s.", "Its runs, timed or not, include those on the perfect crystal, and any on an element, but not those behind its hull of competing phases."]}}